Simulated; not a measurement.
{"formula": "SrSeO4", "space_group": "P2_1/c", "property": "phonon spectrum", "method": {"name": "harmonic phonons by finite displacements in r²SCAN", "program": "The DFT code for the forces and phonopy 4.13 for the interpolation, with our own scripts for the force constants and sums", "known_error": "In our tests of r²SCAN on insulators without moments, the highest optical frequency at Γ, without any longitudinal shift, was typically 1.3% from the measured one (91 crystals) and the entropy at 298 K 1.2% (62), with nine in ten within about 6 and 4%, but one soft polar mode was 30% too low."}, "notes": ["The force constants are from frozen waves at 8 distinct wavevectors, on a superlattice that is at least 13 Å across.", "The LO–TO splitting is from Born charges and ε∞ found by perturbation theory with r²SCAN.", "The optical frequencies at Γ are without the shift of the longitudinal modes.", "The sums over the modes are given whether or not the crystal survives to each temperature, and leave out anharmonicity and thermal expansion.", "An instability between the calculated wavevectors could be missed, as could a weak one to a uniform strain.", "The Debye temperature is that of a Debye spectrum with the same mean frequency, and can lie far from the usual one, which rests on the sound waves.", "The dispersion's lines are in the reciprocal axes of the conventional cell, and run from Γ up to the wave that doubles the primitive cell. A point with * is interpolated, which is least sure for the lowest branches, and can make a real mode imaginary. At ζ = 0 the longitudinal modes have their shift for that direction.", "Wavevectors q are in the reciprocal axes of the conventional cell.", "The remaining notes are on the crystal's structure and ground state.", "The gap in r²SCAN is typically 20 to 30% too narrow, by our tests."], "structure": {"cell": {"a": 6.871, "b": 7.355, "c": 8.665, "beta": 127.03}, "sites": [["Sr", "4e", 0.1787, 0.1567, 0.2795], ["Se", "4e", 0.3085, 0.665, 0.1935], ["O", "4e", 0.1165, 0.6621, 0.6148], ["O", "4e", 0.1913, 0.5047, 0.2469], ["O", "4e", 0.3287, 0.6099, 0.0194], ["O", "4e", 0.4108, 0.2152, 0.1241]], "relaxed_in": "r²SCAN", "starting_structure": "a measured one from the Crystallography Open Database"}, "values": {"has_imaginary_modes": false, "highest_frequency_cm-1": 950, "optical_frequencies_at_gamma_cm-1": [63, 72, 78, 79, 82, 89, 96, 101, 108, 112, 113, 116, 116, 123, 124, 129, 131, 134, 148, 149, 152, 152, 153, 170, 171, 175, 183, 184, 193, 198, 200, 210, 214, 308, 311, 315, 330, 364, 366, 384, 385, 394, 395, 401, 414, 414, 422, 422, 435, 441, 454, 460, 464, 834, 834, 845, 851, 859, 860, 860, 869, 872, 875, 877, 888, 896, 902, 902, 907], "highest_longitudinal_frequency_at_gamma_cm-1": 950, "frequencies_at_zone_boundary_cm-1": {"q = (0, 0, 1/2)": [43, 43, 58, 58, 77, 77, 82, 82, 95, 95, 108, 108, 113, 113, 121, 121, 124, 124, 132, 132, 145, 145, 154, 154, 160, 160, 173, 173, 175, 175, 190, 190, 201, 201, 204, 204, 310, 310, 324, 324, 367, 367, 381, 381, 395, 395, 407, 407, 428, 428, 438, 438, 450, 450, 461, 461, 834, 834, 848, 848, 856, 856, 864, 864, 879, 879, 890, 890, 897, 897, 926, 926], "q = (0, 1/2, 0)": [46, 46, 59, 59, 74, 74, 91, 91, 95, 95, 101, 101, 103, 103, 118, 118, 124, 124, 136, 136, 141, 141, 157, 157, 167, 167, 168, 168, 178, 178, 184, 184, 200, 200, 211, 211, 305, 305, 328, 328, 374, 374, 388, 388, 397, 397, 407, 407, 422, 422, 430, 430, 448, 448, 463, 463, 839, 839, 849, 849, 858, 858, 874, 874, 884, 884, 885, 885, 897, 897, 914, 914], "q = (0, 1/2, 1/2)": [48, 48, 74, 74, 82, 82, 85, 85, 100, 100, 103, 103, 116, 116, 122, 122, 130, 130, 134, 134, 142, 142, 150, 150, 159, 159, 171, 171, 172, 172, 184, 184, 195, 195, 210, 210, 315, 315, 319, 319, 378, 378, 379, 379, 397, 397, 399, 399, 431, 431, 432, 432, 453, 453, 459, 459, 839, 839, 845, 845, 857, 857, 861, 861, 881, 881, 889, 889, 911, 911, 913, 913], "q = (1/2, 0, 0)": [52, 58, 69, 70, 75, 90, 93, 96, 101, 104, 109, 109, 113, 116, 121, 126, 127, 129, 142, 144, 147, 147, 148, 155, 157, 163, 167, 169, 172, 177, 184, 187, 196, 198, 212, 222, 308, 310, 321, 326, 364, 368, 370, 383, 385, 387, 408, 409, 416, 416, 424, 425, 468, 468, 469, 473, 836, 837, 844, 847, 856, 858, 863, 864, 865, 875, 883, 888, 895, 902, 923, 950], "q = (1/2, 0, 1/2)": [57, 57, 61, 61, 80, 80, 87, 87, 96, 96, 108, 108, 116, 116, 123, 123, 129, 129, 135, 135, 145, 145, 157, 157, 163, 163, 168, 168, 179, 179, 182, 182, 200, 200, 216, 216, 305, 305, 325, 325, 365, 365, 379, 379, 388, 388, 409, 409, 412, 412, 427, 427, 467, 467, 478, 478, 837, 837, 848, 848, 862, 862, 863, 863, 872, 872, 883, 883, 898, 898, 933, 933], "q = (1/2, 1/2, 1/2)": [68, 68, 74, 74, 85, 85, 86, 86, 96, 96, 109, 109, 112, 112, 127, 127, 132, 132, 135, 135, 148, 148, 151, 151, 164, 164, 170, 170, 172, 172, 179, 179, 205, 205, 211, 211, 304, 304, 324, 324, 373, 373, 373, 373, 397, 397, 400, 400, 413, 413, 426, 426, 471, 471, 471, 471, 839, 839, 846, 846, 860, 860, 866, 866, 875, 875, 883, 883, 898, 898, 929, 929], "q = (1/2, 1/2, 0)": [72, 72, 80, 80, 89, 89, 96, 96, 104, 104, 109, 109, 114, 114, 119, 119, 123, 123, 136, 136, 147, 147, 155, 155, 160, 160, 169, 169, 170, 170, 188, 188, 195, 195, 219, 219, 313, 313, 320, 320, 366, 366, 377, 377, 394, 394, 402, 402, 415, 415, 423, 423, 464, 464, 473, 473, 837, 837, 844, 844, 857, 857, 863, 863, 871, 871, 888, 888, 903, 903, 932, 932]}, "dispersion_cm-1": {"(ζ, 0, 0)": {"ζ = 0": [0, 0, 0, 63, 72, 78, 79, 85, 89, 96, 101, 108, 112, 116, 116, 117, 124, 129, 131, 134, 134, 148, 149, 152, 153, 170, 171, 175, 175, 183, 193, 198, 200, 210, 213, 216, 308, 311, 315, 330, 364, 366, 385, 385, 394, 395, 411, 414, 414, 422, 423, 435, 454, 460, 464, 471, 834, 842, 845, 851, 859, 860, 860, 869, 874, 875, 877, 888, 896, 902, 907, 950], "ζ = 1/4*": [34, 42, 54, 66, 75, 86, 87, 94, 99, 101, 106, 109, 110, 112, 118, 122, 128, 130, 135, 137, 142, 143, 149, 152, 153, 160, 168, 174, 179, 184, 189, 190, 199, 202, 212, 219, 309, 309, 319, 328, 365, 367, 376, 384, 388, 392, 410, 412, 412, 420, 421, 432, 460, 464, 469, 471, 835, 839, 845, 849, 858, 858, 861, 865, 868, 877, 880, 894, 895, 896, 916, 950], "ζ = 1/2": [52, 58, 69, 70, 75, 90, 93, 96, 101, 104, 109, 109, 113, 116, 121, 126, 127, 129, 142, 144, 147, 147, 148, 155, 157, 163, 167, 169, 172, 177, 184, 187, 196, 198, 212, 222, 308, 310, 321, 326, 364, 368, 370, 383, 385, 387, 408, 409, 416, 416, 424, 425, 468, 468, 469, 473, 836, 837, 844, 847, 856, 858, 863, 864, 865, 875, 883, 888, 895, 902, 923, 950]}, "(0, ζ, 0)": {"ζ = 0": [0, 0, 0, 63, 72, 79, 79, 83, 89, 96, 103, 108, 112, 113, 116, 116, 123, 124, 129, 131, 136, 149, 152, 152, 153, 170, 171, 172, 177, 184, 193, 196, 200, 205, 210, 214, 308, 311, 315, 330, 366, 379, 384, 385, 395, 401, 414, 414, 417, 422, 424, 435, 441, 454, 460, 464, 834, 845, 849, 851, 859, 860, 869, 872, 875, 877, 888, 896, 896, 902, 902, 922], "ζ = 1/4*": [23, 31, 56, 67, 67, 76, 81, 87, 89, 91, 99, 101, 109, 110, 113, 124, 126, 127, 134, 136, 140, 141, 147, 155, 158, 168, 172, 173, 176, 184, 185, 194, 200, 202, 209, 213, 305, 308, 321, 331, 367, 381, 381, 388, 393, 401, 410, 410, 420, 422, 426, 434, 443, 452, 461, 464, 836, 843, 849, 850, 858, 859, 871, 873, 879, 880, 887, 891, 896, 900, 907, 920], "ζ = 1/2": [46, 46, 59, 59, 74, 74, 91, 91, 95, 95, 101, 101, 103, 103, 118, 118, 124, 124, 136, 136, 141, 141, 157, 157, 167, 167, 168, 168, 178, 178, 184, 184, 200, 200, 211, 211, 305, 305, 328, 328, 374, 374, 388, 388, 397, 397, 407, 407, 422, 422, 430, 430, 448, 448, 463, 463, 839, 839, 849, 849, 858, 858, 874, 874, 884, 884, 885, 885, 897, 897, 914, 914]}, "(0, 0, ζ)": {"ζ = 0": [0, 0, 0, 63, 72, 78, 79, 83, 89, 96, 101, 108, 112, 116, 116, 118, 124, 129, 131, 131, 134, 148, 149, 152, 153, 170, 171, 175, 177, 183, 193, 196, 198, 200, 210, 219, 308, 311, 315, 330, 364, 366, 384, 385, 394, 395, 414, 414, 419, 422, 435, 438, 450, 454, 460, 464, 834, 835, 845, 851, 860, 860, 861, 869, 875, 877, 888, 895, 896, 902, 907, 935], "ζ = 1/4*": [25, 31, 54, 55, 72, 77, 78, 85, 91, 93, 99, 108, 111, 115, 116, 126, 126, 126, 131, 136, 140, 143, 150, 153, 161, 162, 170, 176, 179, 184, 184, 191, 196, 201, 209, 213, 308, 314, 315, 329, 365, 367, 380, 388, 390, 397, 407, 412, 424, 427, 435, 438, 447, 457, 458, 463, 834, 834, 846, 850, 858, 858, 862, 868, 872, 883, 888, 893, 896, 898, 916, 933], "ζ = 1/2": [43, 43, 58, 58, 77, 77, 82, 82, 95, 95, 108, 108, 113, 113, 121, 121, 124, 124, 132, 132, 145, 145, 154, 154, 160, 160, 173, 173, 175, 175, 190, 190, 201, 201, 204, 204, 310, 310, 324, 324, 367, 367, 381, 381, 395, 395, 407, 407, 428, 428, 438, 438, 450, 450, 461, 461, 834, 834, 848, 848, 856, 856, 864, 864, 879, 879, 890, 890, 897, 897, 926, 926]}}, "density_of_states": {"bin_width_cm-1": 50, "percent_of_modes": [1, 12, 18, 15, 4, 0, 6, 8, 8, 5, 0, 0, 0, 0, 0, 0, 5, 13, 4]}, "mean_frequency_cm-1": 371, "mean_frequency_by_element_cm-1": {"Sr": 126, "Se": 340, "O": 439}, "debye_temperature_of_the_mean_frequency_K": 711, "widest_gap_cm-1": 350, "branch_groups": [{"branches": 36, "range_cm-1": [0, 225], "kinetic_energy_percent": {"O": 47, "Sr": 33, "Se": 20}}, {"branches": 4, "range_cm-1": [304, 331], "kinetic_energy_percent": {"O": 96}}, {"branches": 16, "range_cm-1": [363, 484], "kinetic_energy_percent": {"O": 85, "Se": 15}}, {"branches": 16, "range_cm-1": [834, 950], "kinetic_energy_percent": {"O": 84, "Se": 16}}], "zero_point_energy_meV_per_atom": 68.9, "vibrational_free_energy_meV_per_atom": {"50 K": 69, "100 K": 66, "200 K": 54, "298 K": 34, "600 K": -63, "1000 K": -246}, "vibrational_entropy_J_per_K_mol_atoms": {"50 K": 2.2, "100 K": 7.3, "200 K": 16.2, "298 K": 23.0, "600 K": 37.6, "1000 K": 49.6}, "isochoric_heat_capacity_J_per_K_mol_atoms": {"50 K": 4.7, "100 K": 10.0, "200 K": 15.6, "298 K": 18.7, "600 K": 22.7, "1000 K": 24.0}, "isochoric_specific_heat_at_298_K_J_per_g_K": 0.486, "mean_on_site_force_constant_N_per_m": {"Sr": 96, "Se": 968, "O": 263}, "rms_displacement_along_one_axis_at_298_K_Å": {"Sr": 0.095, "Se": 0.084, "O": 0.121}, "rms_displacement_along_one_axis_at_0_K_Å": {"Sr": 0.042, "Se": 0.037, "O": 0.066}, "rms_displacement_by_axis_at_298_K_Å": {"Sr": {"a": 0.098, "b": 0.092, "c": 0.092}, "Se": {"a": 0.083, "b": 0.083, "c": 0.083}, "O": {"a": 0.117, "b": 0.125, "c": 0.116}}}, "ground_state": {"method": "r²SCAN", "program": "dft", "energy_above_hull_meV_per_atom": 0, "magnetic_order": "none"}, "notes_on_the_results": {"notes": ["The zone's boundary is listed only where a wave doubles the cell. The softest mode there has 43% of its kinetic energy on Sr, 31% on O and 25% on Se, and moves the atoms mostly along a. O moves furthest."]}, "run_times": {"this_property": ["r²SCAN single point, 37 runs (24 atoms, 32 k-points): 24 to 31 s each on 4 vCPUs (AMD EPYC), summing to 17 min.", "r²SCAN single point, 126 runs (48 atoms, 16 k-points): 11 to 41 s each on 16 vCPUs (AMD EPYC), summing to 41 min.", "r²SCAN DFPT permittivity and Born charges with their ground state (24 atoms, 36 k-points, further k-points of its own for the field's response): 16 s on 16 vCPUs (AMD EPYC).", "phonopy, phonon spectrum and thermal properties from given force constants (24 atoms): 17 s on 4 vCPUs (Intel Xeon).", "phonopy, phonon density of states from given force constants (24 atoms): 5 s on 4 vCPUs (Intel Xeon).", "phonopy, phonon dispersion from given force constants (24 atoms): 2 s on 4 vCPUs (Intel Xeon).", "Together these used 12 vCPU-hours."]}}